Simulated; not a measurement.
{"formula": "SrAu2Si2", "space_group": "I4/mmm", "property": "surface energy and work function", "of": {"face": "(0 0 1)", "terminations": ["Sr, with Si at 1.19 Å beneath it as cut", "Si, with 2 Au at 1.35 Å beneath it as cut"]}, "method": {"name": "r²SCAN on a slab", "program": "dft", "known_error": "In our r²SCAN tests, work functions were 0.2 eV too low on average and up to 0.7 (37 faces of 16 crystals), and five elements' mean surface energies within 21% of measurement; compounds' are untested."}, "notes": ["The surface stress is rough: in our test on one face of a metal, it went from 0.8 to 1.9 N/m with the mesh and the thickness.", "The cut breaks 20.4 Sr–Au (3.36 Å), 20.4 Sr–Si (3.35 Å) and 5.1 Si–Si (2.37 Å) bonds per nm², for the two new faces together.", "The slab's two sides differ, so its energy and stress are their means, and any pair of numbers is in the order of the terminations.", "The slab is bare and stoichiometric. A learned potential (PET-OMat) chose its cut and starting positions, from which r²SCAN relaxed it, with its middle held. A reconstruction may have been missed, and no other thickness was tried.", "The values leave out spin–orbit coupling."], "caution": "The crystal's structure or ground state is in some doubt; see the notes after the results.", "structure": {"cell": {"a": 4.429, "c": 10.126}, "sites": [["Sr", "2a", 0, 0, 0], ["Au", "4d", 0, 0.5, 0.25], ["Si", "4e", 0, 0, 0.3829]], "relaxed_in": "r²SCAN", "starting_structure": "a calculated one from the Materials Project", "slab": {"atoms": 30, "thickness_A": 15.2, "surface_cell": {"a": 4.43, "b": 8.86, "gamma": 90.0}}}, "values": {"mean_surface_energy_J_per_m2": 1.28, "work_function_eV": [2.29, 4.67], "mean_tensile_surface_stress_averaged_over_directions_N_per_m": -0.4, "outer_atoms_move_out_from_slab_middle_A": [{"Sr": -0.14}, {"Si": -0.36}]}, "ground_state": {"method": "r²SCAN", "program": "dft", "energy_above_hull_meV_per_atom": 7, "magnetic_order": "none"}, "notes_on_the_results": {"notes": ["Relaxing doubles the face's cell.", "Another cut of this face gives 1.28 J/m².", "Another cut of this face gives 1.16 J/m².", "The remaining notes are on the crystal's structure and ground state.", "Learned potentials relaxed some other structures of this formula and put them higher, and DFT didn't calculate them, so one may still be lower."]}, "run_times": {"this_property": ["The learned potential PET-OMat, first guess at the structure, which DFT may not use (5 atoms): 9 s on 4 vCPUs (Intel Xeon).", "The learned potential PET-OMat, screening and relaxations of candidate slabs, 3 runs (at most 112 atoms): from 39 s (1 face) to 3.7 min (12 faces) on 16 vCPUs (AMD EPYC), summing to 5.1 min.", "r²SCAN relaxation in a fixed cell, 6 runs (cell with vacuum): from 16 s (15 atoms, 81 k-points, 4 steps) to 97 s (30 atoms, 45 k-points, 6 steps) on 16 vCPUs (AMD EPYC), summing to 5.8 min.", "r²SCAN single point, 9 runs: from 20 s (10 atoms, 1,183 k-points) to 92 s (30 atoms, 91 k-points, cell with vacuum) on 16 vCPUs (AMD EPYC), summing to 7.4 min.", "r²SCAN single point, 3 runs (5 atoms): from 17 s (13×13×13 k-mesh) to 78 s (2,275 k-points) on 4 vCPUs (AMD EPYC), summing to 2.5 min.", "Together these used 5.0 vCPU-hours.", "These runs were for 6 cuts of its faces together."]}}